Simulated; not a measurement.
{"formula": "Ca2LaNi", "space_group": "Amm2", "property": "electric field gradients and quadrupole couplings", "method": {"name": "r²SCAN", "program": "our DFT code", "known_error": "In our tests on 74 crystals, 83 quadrupole couplings of various elements lay typically 10% from the measured ones, and within 25% four times in five, though small ones can be far off."}, "notes": ["The gradients are for atoms at rest. Vzz is the tensor's principal value of largest size. A coupling is the size of eQVzz/h, for the isotope's tabulated quadrupole moment Q (Stone, IAEA, INDC(NDS)-0833, 2021). A site's number counts its element's sites in the structure's order.", "The gradient at Ni is less sure than the known error says. In our repeats of gradients over 0.3 × 10²¹ V/m² that passed our other checks, our DFT code's and VASP's sizes differed by over a quarter at 17 of 48 sites of Ni and 12 of 44 of Ir, against 4% of all others."], "caution": "Some of these results are doubtful; see the notes after them.", "values": {"sites": {"Ca1": {"Vzz_1e21_V_per_m2": -1.61, "asymmetry": 0.48, "isotope": "43Ca", "quadrupole_coupling_size_MHz": 1.59, "highest_NQR_line_MHz": 0.332}, "Ca2": {"Vzz_1e21_V_per_m2": -1.58, "asymmetry": 0.78, "isotope": "43Ca", "quadrupole_coupling_size_MHz": 1.56, "highest_NQR_line_MHz": 0.312}, "La": {"Vzz_1e21_V_per_m2": -7.17, "asymmetry": 0.12, "Vzz_axis": "along b", "isotope": "139La", "quadrupole_coupling_size_MHz": 35.7, "highest_NQR_line_MHz": 7.65}, "Ni": {"Vzz_1e21_V_per_m2": -7.91, "asymmetry": 0.29, "isotope": "61Ni", "quadrupole_coupling_size_MHz": 31.0, "highest_NQR_line_MHz": 15.7}}}, "structure": {"cell": {"a": 3.738, "b": 4.141, "c": 16.929}, "sites": [["Ca", "2a", 0, 0, 0], ["Ca", "2b", 0.5, 0, 0.3321], ["La", "2a", 0, 0, 0.674], ["Ni", "2b", 0.5, 0, 0.1531]], "relaxed_in": "r²SCAN", "starting_structure": "a calculated one from the Alexandria database"}, "ground_state": {"method": "r²SCAN", "program": "our DFT code", "energy_above_hull_meV_per_atom": 65, "magnetic_order": "none"}, "notes_on_the_results": {"notes": ["At Ca1, Ca2 and Ni, a coarser mesh of k-points may change the gradient by up to a quarter, or by 0.04 × 10²¹ V/m² where it is small.", "The remaining notes are on the crystal's structure and ground state.", "Another structure of this formula, one built by analogy with a form of LaMg₂Ni, in space group Cmcm, lies 12 meV per atom below the crystal."]}, "run_times": {"this_property": ["Our DFT code, r²SCAN single point with electric field gradients, 2 runs (4 atoms): 38 s (3,060 k-points) and 85 s (7,776 k-points) on 16 vCPUs (Intel Xeon)."]}}